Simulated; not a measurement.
{"formula": "NaCoInF6", "space_group": "P-31c", "property": "effective masses", "method": {"name": "r²SCAN+U without spin–orbit coupling or phonons, as the bare bands' conductivity masses, averaged over each edge's carriers at 300 K", "program": "The DFT code and BoltzTraP2 26.3.1"}, "notes": ["A carrier's mass is the harmonic mean over directions.", "The distance to the next band is the least at one k-point, among the states within 0.1 eV of the edge.", "A density-of-states mass is that of one band with both spins which would hold as many carriers.", "Spin–orbit coupling on its heavy atoms can change the masses markedly.", "The moments are held in their order, which a real crystal may have lost at 300 K. Another order, even of nearly the same energy, can halve or double a heavy mass.", "Values are capped at 50 mₑ. A heavier mass is only rough, and the interpolation's noise can make it far too light.", "These masses can depend strongly on the U, and with the same U two codes differed by a quarter in one of our tests. Real carriers in such a crystal may hop as small polarons, which are left out.", "The remaining notes are on the crystal's structure and ground state.", "In our tests on five chlorides and bromides, the gap in r²SCAN with a U was up to 1.5 eV too narrow. We have tested no fluoride, whose gap may be several eV too narrow.", "r²SCAN+U can choose the wrong magnetic order, or give one to a crystal that really has none."], "caution": "Some of these results are doubtful; see the notes after them.", "values": {"electron_mass_mₑ": 0.63, "electron_masses_by_direction_mₑ": {"in the ab plane": 0.6, "along c": 0.72}, "electron_density_of_states_mass_mₑ": 0.5, "effective_density_of_conduction_states_at_300_K_per_cm3": 8.9e+18, "conduction_bottom_at": "Γ", "distance_to_the_next_conduction_band_of_its_spin_eV": 0.44, "distance_to_the_conduction_bottom_of_the_other_spin_eV": 0.02, "hole_mass_mₑ": "over 50", "hole_masses_by_direction_mₑ": {"in the ab plane": "over 50", "along c": "over 50"}, "hole_density_of_states_mass_mₑ": 30, "effective_density_of_valence_states_at_300_K_per_cm3": 4.2e+21, "valence_top_at": "M", "distance_to_the_next_valence_band_of_its_spin_eV": 0.0, "distance_to_the_valence_top_of_the_other_spin_eV": 0.86}, "structure": {"cell": {"a": 5.474, "c": 9.407}, "sites": [["Na", "2b", 0, 0, 0], ["Co", "2c", "1/3", "2/3", 0.25], ["In", "2d", "2/3", "1/3", 0.25], ["F", "12i", 0.0051, 0.356, 0.1366]], "relaxed_in": "r²SCAN+U (U = 2.3 eV on Co)", "starting_structure": "a calculated one from the Alexandria database"}, "ground_state": {"method": "r²SCAN+U", "program": "dft", "energy_above_hull_meV_per_atom": 23, "magnetic_order": "ferromagnetic", "kind_of_order_is_decided_in_this_method": false}, "notes_on_the_results": {"notes": ["Holes, whose edge lies at M: 67 mₑ in the ab plane and 1200 along c, with a harmonic mean of 98. Their density-of-states mass, that of one band with both spins which would hold as many carriers as all their valleys do, is 30.3 mₑ. At the edge's own wavevector, the next band of its spin lies 0.01 eV lower. Among the states within 0.1 eV of the edge, that vertical distance falls to zero. The other spin's edge lies about 0.86 eV lower.", "The remaining notes are on the crystal's structure and ground state.", "The magnetic order is undecided, since the lowest states are too close to rank with confidence."], "on_the_method": {"known_error": "We have no test on magnets or on bands as narrow as its holes', whose masses depend strongly on the functional and the U, and whose real carriers often hop as small polarons."}}, "run_times": {"this_property": ["r²SCAN+U single point with band energies, 5 runs (18 atoms, 196 k-points, spin-polarised): from 7 s (bands at 32 k-points) to 68 s (bands at 320 k-points) on 16 vCPUs, summing to 2.5 min.", "BoltzTraP2, band interpolation and Boltzmann transport (18 atoms, 7 bands, 101 irreducible k-points): 4 s on 4 vCPUs (AMD EPYC).", "Together these used 40 vCPU-minutes."]}}